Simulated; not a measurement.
{"formula": "FeRu6Ga5", "space_group": "Cmmm", "property": "altermagnetism and spin splitting", "method": {"name": "r²SCAN", "program": "dft", "known_error": "Its classing of a given order agreed with a second analysis for all 137 antiferromagnets in our tests, so it is as sure as the calculated order and structure."}, "notes": ["The remaining notes are on the crystal's structure and ground state.", "r²SCAN puts the magnetic metals Cr, Fe and Co too low in energy beside many of their compounds, so one that has been made can seem unstable, most of all where that element is among its competing phases.", "r²SCAN can give a metal moments that are too large, or that the real one lacks, and can choose the wrong order."], "values": {"is_altermagnet": false, "largest_spin_moment_within_a_sphere_μB": 3.02}, "structure": {"cell": {"a": 4.23, "b": 12.691, "c": 5.977}, "sites": [["Fe", "2a", 0, 0, 0], ["Ru", "4l", 0, 0.5, 0.2503], ["Ru", "8n", 0, 0.1662, 0.2499], ["Ga", "2d", 0, 0, 0.5], ["Ga", "4i", 0, 0.3355, 0], ["Ga", "4j", 0, 0.3337, 0.5]], "relaxed_in": "r²SCAN", "starting_structure": "a calculated one from the Alexandria database"}, "ground_state": {"method": "r²SCAN", "program": "dft", "energy_above_hull_meV_per_atom": 1, "magnetic_order": "antiferromagnetic"}, "notes_on_the_results": {"notes": ["In the calculated order, spins are parallel out to 4.23 Å, and opposed in all of the Fe–Fe pairs at 5.98 Å and in none at 6.69 Å. The real crystal's pattern can be another.", "It isn't an altermagnet, since a translation takes one spin's atoms to the other's, which makes the two spins' bands the same at every k-point. None of the orders that were searched is one."]}}